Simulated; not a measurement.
{"formula": "La3AlCrS7", "space_group": "P2_1", "property": "relaxed structure and formation energy", "method": {"name": "r²SCAN", "program": "dft", "known_error": "On compounds other than oxides and halides in our tests, it missed measured formation enthalpies by 0.06 eV per atom and volumes by 1.6% on average. Its competing phases and elements may have used any of our builds. Put on one zero, their energies agreed within 0.13 meV per atom in nine of ten, but about one magnetic run in fifty ended in another state."}, "notes": ["A learned potential took the relaxation's first steps, and DFT finished it. No distortion of lower symmetry was looked for, except any that an order of spins or orbitals brings, so the crystal may be unstable against one.", "The hull is built from a list of measured and predicted phases of these elements, in the same method. Most of those were relaxed by a learned potential and then loosely by DFT, which in a few left the potential's cell as it was.", "In our tests the cohesive energies of 22 transition metals missed by 0.4 eV per atom on average, and a compound carries its elements' errors in proportion.", "A label such as La1 counts that element's sites, in the structure's order.", "r²SCAN can choose the wrong magnetic order, or give one to a crystal that really has none."], "caution": "Some of these results are doubtful; see the notes after them.", "structure": {"cell": {"a": 10.283, "b": 6.082, "c": 17.649, "beta": 90.1}, "sites": [["La", "2a", 0.0046, 0, 0.131], ["La", "2a", 0.0548, 0.4975, 0.3178], ["La", "2a", 0.2017, 0.4884, 0.5634], ["La", "2a", 0.3012, 0.9906, 0.9368], ["La", "2a", 0.4429, 0.9922, 0.1811], ["La", "2a", 0.4902, 0.4922, 0.3674], ["Al", "2a", 0.2483, 0.9126, 0.4178], ["Al", "2a", 0.2502, 0.4144, 0.0836], ["Cr", "2a", 0.2493, 0.2779, 0.7512], ["Cr", "2a", 0.2503, 0.7775, 0.7497], ["S", "2a", 0.0598, 0.4958, 0.7077], ["S", "2a", 0.0611, 0.7654, 0.4606], ["S", "2a", 0.0922, 0.9951, 0.8248], ["S", "2a", 0.0972, 0.2673, 0.0074], ["S", "2a", 0.218, 0.2694, 0.1996], ["S", "2a", 0.2233, 0.0322, 0.6392], ["S", "2a", 0.2473, 0.2773, 0.4169], ["S", "2a", 0.2471, 0.7785, 0.0834], ["S", "2a", 0.2801, 0.5316, 0.8617], ["S", "2a", 0.2818, 0.7684, 0.3022], ["S", "2a", 0.4057, 0.7684, 0.4911], ["S", "2a", 0.4098, 0.5579, 0.6786], ["S", "2a", 0.4379, 0.0584, 0.7941], ["S", "2a", 0.4391, 0.2697, 0.0425]], "relaxed_in": "r²SCAN", "before_relaxation": {"source": "a calculated one from the Materials Project", "space_group": "P6_3", "cell": {"a": 10.214, "c": 6.05}, "sites": [["La", "6c", 0.1416, 0.3741, 0], ["Al", "2b", "1/3", "2/3", 0.4192], ["Cr", "2a", 0, 0, 0.2809], ["S", "2b", "1/3", "2/3", 0.7874], ["S", "6c", 0.0877, 0.2292, 0.5328], ["S", "6c", 0.0999, 0.5804, 0.2757]]}}, "values": {"formation_energy_eV_per_atom": -2.027, "energy_above_hull_meV_per_atom": 0, "cohesive_energy_eV_per_atom": 5.32, "band_gap_eV": 0.7, "gap_is_direct": false, "least_direct_gap_eV": 0.73, "density_g_per_cm3": 4.33, "volume_Å3_per_atom": 22.99, "magnetic_order": "ferrimagnetic", "kind_of_order_is_decided_in_this_method": false, "net_moment_μB_per_formula_unit": 0.0, "dimensions_of_bonding": 3, "is_polar": true, "nearest_neighbours_Å": {"Al–S": 2.21, "Cr–S": 2.46, "La–S": 2.87}, "neighbours": {"La1 and La2": "8 S at 2.87 to 3.32 Å", "La3": "8 S (7 at 2.87 to 3.09 and 1 at 3.57 Å) and 1 Cr at 3.59 Å", "La4": "8 S (7 at 2.89 to 3.10 and 1 at 3.55 Å)", "La5 and La6": "8 S (7 at 2.88 to 3.04 and 1 at 3.68 Å), 1 Cr at 3.62 Å and 1 Al at 3.67 to 3.68 Å [1 more S at 4.29 to 4.35 Å]", "Al1 and Al2": "4 S at 2.21 to 2.25 Å [AlS₄ tetrahedron, angles 105 to 114°]", "Cr1 and Cr2": "6 S at 2.46 to 2.70 Å and 2 Cr at 3.04 Å [CrS₆ octahedron, angles 85 to 96°]", "S1 and S3": "2 Cr at 2.48 to 2.70 Å and 4 La at 2.92 to 3.32 Å", "S2, S4, S5, S7, S8, S10, S11 and S14": "1 Al at 2.21 to 2.25 Å and 3 La at 2.87 to 3.05 Å", "S6, S9, S12 and S13": "2 Cr at 2.46 to 2.70 Å and 4 La (3 at 2.92 to 3.10 and 1 at 3.55 to 3.68 Å)"}, "shortest_distances_of_other_pairs_Å": {"La–Cr": 3.58}, "lowest_mixture_of_other_formulas": [{"formula": "La9Al5S21", "space_group": "R3", "share_of_atoms": 0.583, "formation_energy_eV_per_atom": -2.112, "structure_is_from": "the Materials Project"}, {"formula": "LaCrS3", "space_group": "Pnma", "share_of_atoms": 0.278, "formation_energy_eV_per_atom": -1.802, "structure_is_from": "the Materials Project"}, {"formula": "La2S3", "space_group": "Pnma", "share_of_atoms": 0.111, "formation_energy_eV_per_atom": -2.517, "structure_is_from": "the Materials Project"}, {"formula": "Cr", "share_of_atoms": 0.028}], "energy_above_that_mixture_meV_per_atom": -15}, "notes_on_the_results": {"notes": ["The crystal's relaxation began in space group P6_3 with 24 atoms in the primitive cell, and didn't keep that symmetry.", "Through its 8 S, each La shares faces with 2 La and 2 Cr, edges with 4 La and 1 Al, and corners with 6 La, 2 Al and 2 Cr. Through its 4 S, each Al shares edges with 3 La, and corners with 6 La. Through its 6 S, each Cr shares faces with 6 La and 2 Cr, and corners with 6 La.", "The formation energy is relative to double hcp La, fcc Al, antiferromagnetic bcc Cr and orthorhombic S₈.", "Another structure of this formula, one from the Materials Project in space group P6_3, lies 2 meV per atom above the crystal, which counts as a tie, and has nearly the same volume.", "The magnetic order is undecided, since the states that were compared may fill their orbitals differently. Its opposed Cr moments are equal, as in an antiferromagnet, and it counts as ferrimagnetic only because no symmetry relates their sites.", "Against the structure on which the magnetic orders were first compared, the lowest one's relaxation shifts atoms by up to 0.22 Å.", "The band gap is indirect, from a point near k = (0, 0.44, 0) to Γ. Both edges of the gap belong to the spin of the positive moments. The least direct gap within one spin lies at the zone-boundary point k = (0, 0, 0.5). Here k is in the reciprocal axes of the conventional cell.", "Without a U, the gap in r²SCAN of a compound with moments on an open d shell can be several times too narrow."]}, "run_times": {"relaxation_and_ground_state": ["The learned potential PET-OMat, first guess at the structure, which DFT may not use (24 atoms): 9 s on 4 vCPUs (AMD EPYC).", "r²SCAN single point (24 atoms, 36 k-points, spin-polarised): 68 s on 4 vCPUs (Intel Xeon).", "r²SCAN single point, 11 runs (spin-polarised): from 22 s (24 atoms, 112 k-points, light settings) to 1.9 min (48 atoms, 144 k-points) on 16 vCPUs (AMD EPYC), summing to 11 min.", "r²SCAN relaxation, 3 runs (spin-polarised): from 43 s (48 atoms, 3×3×3 k-mesh, 4 steps) to 3.5 min (48 atoms, 24 k-points, 8 steps) on 16 vCPUs, summing to 5.4 min.", "r²SCAN single point (24 atoms, 112 k-points, spin-polarised, light settings): 47 s on 16 vCPUs (AMD EPYC).", "r²SCAN single point with band energies, 2 runs (48 atoms, 40 k-points, spin-polarised): 4.8 min (bands at 56 k-points) and 6.1 min (bands at 98 k-points) on 16 vCPUs (AMD EPYC).", "Together these used 7.6 vCPU-hours."]}}